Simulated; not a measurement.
{"formula": "BaLaIn2", "space_group": "P4/mmm", "property": "orbital make-up of the electronic states", "method": {"name": "r²SCAN, with Löwdin's projections of the states", "program": "our DFT code", "known_error": "In our tests on 61 crystals, our DFT code and VASP agreed within 0.05 eV on a centre and 1 point on a share nine times in ten, but another choice of orbitals often changes a share by 10 to 60% of itself, and typically moves a centre by 0.1 eV, or by 0.3 for an early metal's d and 0.7 for a metal's p."}, "notes": ["Our DFT code projects the states on free atoms' orbitals, made orthogonal by Löwdin's method, and our own script averages over energy, so counts and shares are approximate.", "A shell's centre is the mean energy of the middle 80% of its filled states, over all its element's atoms, and its marks are the means around their 10% and 90% points. Its count includes its share of the bonds, so a formally empty shell has one too.", "Energies are from the Fermi level, and states are counted down to −12 eV, or −17 for Ba 5p, La 5d, In 5s and In 5p. A shell may have gaps between its marks, so its centre is a mean and needn't be a level. Weight in a distant band can pull a mark far out, and the centre too.", "Densities of states are of both spins, and are converged to about 5%, except beside narrow peaks and in dips. Those at the Fermi level are averaged over about 0.1 eV, so beside a steep edge they take in its tail.", "The rest of the states lies in shells that aren't named, such as most elements' outer s, or in no orbital, as between the atoms. Most metals' empty p shells aren't projected on, so their neighbours' counts and shares take in part of that weight.", "The empty d shell of Ba is projected on for the shares, and not for the counts.", "The d shells of Ba and La are wide enough to take in part of the neighbours' states, so their weight in the filled states and at the Fermi level can be too high.", "The f shell of La is empty in the free atom, so its count is mixed in from other states, and its weight in the filled states and at the Fermi level depends much on the projection.", "These states are calculated without spin–orbit coupling, which would split Ba 5p and In 5p."], "structure": {"cell": {"a": 4.135, "c": 8.129}, "sites": [["Ba", "1a", 0, 0, 0], ["La", "1b", 0, 0, 0.5], ["In", "2h", 0.5, 0.5, 0.2847]], "relaxed_in": "r²SCAN", "starting_structure": "a calculated one from the Alexandria database"}, "values": {"filled_shells": {"Ba 5p": {"electrons_per_atom": 5.9, "centre_eV": -14.23, "lower_mark_eV": -14.6, "upper_mark_eV": -14.0}, "La 5d": {"electrons_per_atom": 2.2, "centre_eV": -1.89, "lower_mark_eV": -5.3, "upper_mark_eV": -0.3}, "La 4f": {"electrons_per_atom": 0.1, "centre_eV": -1.0, "lower_mark_eV": -3.3, "upper_mark_eV": -0.2}, "In 5s": {"electrons_per_atom": 1.4, "centre_eV": -5.22, "lower_mark_eV": -6.2, "upper_mark_eV": -3.3}, "In 5p": {"electrons_per_atom": 2.3, "centre_eV": -1.32, "lower_mark_eV": -3.8, "upper_mark_eV": -0.4}}, "states_at_the_fermi_level_per_eV_per_atom": 0.54, "mean_states_per_eV_per_atom_in_ranges_from_the_fermi_level": {"−1.5 to 0 eV": 0.8, "−0.3 to 0 eV": 0.63, "0 to 0.3 eV": 0.68, "0 to 1.5 eV": 1.13}, "shares_at_the_fermi_level_percent": {"In 5p": 38, "La 5d": 27, "Ba 5d": 23, "In 5s": 4, "La 4f": 3, "the rest": 5}, "states_at_the_fermi_level_per_eV_per_atom_of_its_element": {"Ba 5d": 0.49, "La 5d": 0.59, "La 4f": 0.065, "In 5s": 0.043, "In 5p": 0.41}}, "ground_state": {"method": "r²SCAN", "program": "our DFT code", "energy_above_hull_meV_per_atom": 36, "magnetic_order": "none"}, "notes_on_the_results": {"notes": ["Within 1.5 eV of the Fermi level the density of states, per eV and atom and averaged over about 0.1 eV, is highest (1.80) at the upper end of that range. Within 1.5 eV of the Fermi level it is lowest (0.53) at −0.05 eV."]}, "run_times": {"this_property": ["Our DFT code, r²SCAN single point with density of states, 2 runs (4 atoms, 405 k-points, 2,048-point k-mesh for the density of states): 23 to 26 s each on 4 vCPUs (AMD EPYC).", "Of these, the runs added for the analysis of the shells (methods run: r²SCAN) used 92 vCPU-seconds.", "Of these, the runs added for the analysis of the Fermi level (methods run: r²SCAN) used 1.7 vCPU-minutes.", "A calculation may also rest on runs that weren't added for it."]}}